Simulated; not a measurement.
{"formula": "Y2IrP", "space_group": "Amm2", "property": "orbital make-up of the electronic states", "method": {"name": "r²SCAN, with Löwdin's projections of the states", "program": "our DFT code", "known_error": "In our tests on 61 crystals, our DFT code and VASP agreed within 0.05 eV on a centre and 1 point on a share nine times in ten, but another choice of orbitals often changes a share by 10 to 60% of itself, and typically moves a centre by 0.1 eV, or by 0.3 for an early metal's d and 0.7 for a metal's p."}, "notes": ["Our DFT code projects the states on free atoms' orbitals, made orthogonal by Löwdin's method, and our own script averages over energy, so counts and shares are approximate.", "A shell's centre is the mean energy of the middle 80% of its filled states, over all its element's atoms, and its marks are the means around their 10% and 90% points. Its count includes its share of the bonds, so a formally empty shell has one too.", "Energies are from the Fermi level, and states are counted down to −12 eV, or −17 for Y 4d and P 3p. A shell may have gaps between its marks, so its centre is a mean and needn't be a level. Weight in a distant band can pull a mark far out, and the centre too.", "Densities of states are of both spins, and are converged to about 5%, except beside narrow peaks and in dips. Those at the Fermi level are averaged over about 0.1 eV, so beside a steep edge they take in its tail.", "The rest of the states lies in shells that aren't named, such as most elements' outer s, or in no orbital, as between the atoms. Most metals' empty p shells aren't projected on, so their neighbours' counts and shares take in part of that weight.", "The d shell of Y is wide enough to take in part of the neighbours' states, so its weight in the filled states and at the Fermi level can be too high.", "These states are calculated without spin–orbit coupling, which would split Ir 5d."], "structure": {"cell": {"a": 4.154, "b": 3.855, "c": 10.511}, "sites": [["Y", "2a", 0, 0, 0], ["Y", "2b", 0.5, 0, 0.2782], ["Ir", "2a", 0, 0, 0.7225], ["P", "2b", 0.5, 0, 0.5614]], "relaxed_in": "r²SCAN", "starting_structure": "a calculated one from the Alexandria database"}, "values": {"filled_shells": {"Y 4d": {"electrons_per_atom": 2.0, "centre_eV": -2.46, "lower_mark_eV": -6.4, "upper_mark_eV": -0.6}, "Ir 5d": {"electrons_per_atom": 8.1, "centre_eV": -2.23, "lower_mark_eV": -3.8, "upper_mark_eV": -0.8}, "P 3p": {"electrons_per_atom": 3.9, "centre_eV": -3.29, "lower_mark_eV": -5.0, "upper_mark_eV": -0.8}}, "states_at_the_fermi_level_per_eV_per_atom": 0.34, "mean_states_per_eV_per_atom_in_ranges_from_the_fermi_level": {"−1.5 to 0 eV": 0.8, "−0.3 to 0 eV": 0.56, "0 to 0.3 eV": 0.21, "0 to 1.5 eV": 0.39}, "shares_at_the_fermi_level_percent": {"Ir 5d": 32, "Y 4d": 31, "P 3p": 18, "the rest": 19}, "states_at_the_fermi_level_per_eV_per_atom_of_its_element": {"Y 4d": 0.21, "Ir 5d": 0.44, "P 3p": 0.25}}, "ground_state": {"method": "r²SCAN", "program": "our DFT code", "energy_above_hull_meV_per_atom": 104, "magnetic_order": "none"}, "notes_on_the_results": {"notes": ["Within 1.5 eV of the Fermi level the density of states, per eV and atom and averaged over about 0.1 eV, is highest (1.19) at −1.05 eV. Within 1.5 eV of the Fermi level it is lowest (0.19) at +0.20 eV."]}, "run_times": {"this_property": ["Our DFT code, r²SCAN single point with density of states (4 atoms, 900 k-points, 5,184-point k-mesh for the density of states): 19 s on 16 vCPUs (AMD EPYC)."]}}